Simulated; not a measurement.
{"formula": "MnFeGe", "space_group": "P-62m", "property": "relaxed structure and formation energy", "method": {"name": "r²SCAN", "program": "dft", "known_error": "On magnetic metals in our tests, it missed measured formation enthalpies by 0.08 eV per atom and volumes by 2% on average. Its competing phases and elements may have used one too. Put on one zero, their energies agreed within 0.13 meV per atom in nine of ten, but about one magnetic run in fifty ended in another state."}, "notes": ["A learned potential took the relaxation's first steps, and DFT finished it. No distortion of lower symmetry was looked for, except any that an order of spins or orbitals brings, so the crystal may be unstable against one.", "The hull is built from a list of measured and predicted phases of these elements, in the same method. Most of those were relaxed by a learned potential and then loosely by DFT, which in a few left the potential's cell as it was.", "In our tests the cohesive energies of 22 transition metals missed by 0.4 eV per atom on average, and a compound carries its elements' errors in proportion.", "The states at the Fermi level are averaged over about 0.1 eV.", "A label such as Ge1 counts that element's sites, in the structure's order.", "The formation energy is relative to antiferromagnetic δ-Mn (lower in r²SCAN than its usual form), ferromagnetic bcc Fe and diamond Ge.", "r²SCAN puts the magnetic metals Cr, Fe and Co too low in energy beside many of their compounds, so one that has been made can seem unstable, most of all where that element is among its competing phases. In our tests, the formation energies of CoSb, Co₂P, Zr₂Co, HfCo₂, FeGe, FeSi and Cr₃Si lay about 0.1 to 0.2 eV per atom above measured ones, but those of Pt's alloys with Cr or Fe (CrPt₃, FePt, FePt₃ and Fe₃Pt) lay about as far below.", "r²SCAN can give a metal moments that are too large, or that the real one lacks, and can choose the wrong order.", "r²SCAN's large moments on Mn made several metals' volumes over 5% too large in our tests."], "values": {"formation_energy_eV_per_atom": -0.126, "energy_above_hull_meV_per_atom": 31, "cohesive_energy_eV_per_atom": 4.05, "band_gap_eV": 0.0, "states_at_fermi_level_per_eV_per_atom": 0.61, "unenhanced_sommerfeld_coefficient_mJ_per_K2_per_mol_of_atoms": 1.43, "density_g_per_cm3": 7.74, "volume_Å3_per_atom": 13.12, "magnetic_order": "ferromagnetic", "kind_of_order_is_decided_in_this_method": true, "net_moment_μB_per_formula_unit": 5.22, "dimensions_of_bonding": 3, "is_polar": false, "nearest_neighbours_Å": {"Fe–Ge": 2.38, "Mn–Ge": 2.55}, "neighbours": {"Mn": "5 Ge (1 at 2.55 and 4 at 2.58 Å) and 6 Fe (2 at 2.75 and 4 at 2.76 Å)", "Fe": "4 Ge (2 at 2.38 and 2 at 2.42 Å) and 6 Mn (2 at 2.75 and 4 at 2.76 Å)", "Ge1": "6 Fe at 2.38 Å and 3 Mn at 2.55 Å", "Ge2": "3 Fe at 2.42 Å and 6 Mn at 2.58 Å"}, "shortest_distances_of_other_pairs_Å": {"Fe–Fe": 3.07, "Mn–Mn": 3.17, "Ge–Ge": 3.17}, "lowest_mixture_of_other_formulas": [{"formula": "Mn4FeGe3", "space_group": "P-31m", "share_of_atoms": 0.667, "formation_energy_eV_per_atom": -0.181, "structure_is_from": "the Materials Project"}, {"formula": "Fe3Ge", "space_group": "Pm-3m", "share_of_atoms": 0.333, "formation_energy_eV_per_atom": -0.075, "structure_is_from": "the Materials Project"}], "energy_above_that_mixture_meV_per_atom": 20}, "structure": {"cell": {"a": 6.561, "c": 3.167}, "sites": [["Mn", "3f", 0.388, 0, 0], ["Fe", "3g", 0.73, 0, 0.5], ["Ge", "1a", 0, 0, 0], ["Ge", "2d", "1/3", "2/3", 0.5]], "relaxed_in": "r²SCAN", "before_relaxation": {"source": "a calculated one from the Alexandria database", "space_group": "P-62m", "cell": {"a": 6.556, "c": 3.156}, "sites": [["Mn", "3f", 0.3894, 0, 0], ["Fe", "3g", 0.7299, 0, 0.5], ["Ge", "1a", 0, 0, 0], ["Ge", "2d", "1/3", "2/3", 0.5]]}}, "notes_on_the_results": {"notes": ["The crystal lies 31 meV per atom above another structure of this formula, one built by analogy with a form of MnNiGe, in space group Pnma. That structure has a formation energy of −0.157 eV per atom and 13.3 Å³ per atom, and is listed with 12 atoms in its primitive cell. On its own mesh of k-points, that structure's gap is zero in r²SCAN.", "The relaxed crystal is itself among the listed phases, one from Alexandria."]}, "run_times": {"relaxation_and_ground_state": ["The learned potential PET-OMat, first guess at the structure, which DFT may not use (9 atoms): 14 s on 4 vCPUs (AMD EPYC).", "r²SCAN single point, 8 runs (9 atoms, spin-polarised): from 17 s (112 k-points) to 74 s (1,024 k-points) on 4 vCPUs (AMD EPYC), summing to 4.8 min.", "r²SCAN single point, 7 runs (18 atoms, spin-polarised): from 16 s (6×6×6 k-mesh, light settings) to 41 s (396 k-points) on 16 vCPUs (AMD EPYC), summing to 3.0 min.", "r²SCAN relaxation, 6 runs (spin-polarised): from 18 s (9 atoms, 432 k-points, 5 steps) to 1.8 min (18 atoms, 180 k-points, 8 steps) on 16 vCPUs (AMD EPYC), summing to 4.5 min.", "r²SCAN single point, 2 runs (9 atoms, 432 k-points, spin-polarised, light settings): 75 to 82 s each on 4 vCPUs (AMD EPYC).", "r²SCAN single point with band energies (9 atoms, 1,024 k-points, bands at 172 k-points, spin-polarised): 33 s on 16 vCPUs (AMD EPYC).", "Together these used 2.7 vCPU-hours."]}}